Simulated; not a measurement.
{"formula": "HgIn2Te4", "space_group": "I-4", "property": "an insulator's gap by self-consistent GW, the same whatever the starting functional", "method": {"name": "QSGW, starting from the crystal as relaxed in r²SCAN+rVV10", "program": "VASP 6.6.1; our DFT code", "as_run": ["QSGW, by VASP on top of our DFT code's G₀W₀, on the structure that r²SCAN+rVV10 relaxed in our DFT code, without spin–orbit coupling or phonons. Starting from HSE06, the levels and orbitals are iterated in both G and the screening."], "by_quantity": ["band gap, least direct gap: QSGW"], "in_general": "Quasiparticle self-consistent GW iterates the levels and orbitals until they reproduce themselves, so it doesn't depend on the starting functional. Its screening lacks the attraction between electrons and holes and is too weak, so its gaps were 0.55 eV wider than measured ones on average over 154 crystals (Großmann and colleagues, 2025). Spin–orbit coupling and phonons, which both narrow gaps, are left out. Our DFT code calculates the first step and VASP the further cycles. Our own scripts extrapolate the first step in plane waves and k-points, add the cycles' change, corrected for their coarse mesh, and interpolate onto denser bands.", "caveats": ["Two orderings of Hg and In have been reported. This is the one in I-4, and the one in I-42m is calculated apart."]}, "notes": ["QSGW, by VASP on top of our DFT code's G₀W₀, on the structure that r²SCAN+rVV10 relaxed in our DFT code, without spin–orbit coupling or phonons. Starting from HSE06, the levels and orbitals are iterated in both G and the screening."], "values": {"band_gap_by_QSGW_in_eV": 1.64, "least_direct_gap_by_QSGW_in_eV": 1.64}, "structure": {"cell": {"a": 6.284, "c": 12.457}, "sites": [["Hg", "2a", 0, 0, 0], ["In", "2b", 0, 0, 0.5], ["In", "2c", 0, 0.5, 0.25], ["Te", "8g", 0.2221, 0.2732, 0.6383]], "relaxed_in": "r²SCAN+rVV10", "starting_structure": "a measured one from the Crystallography Open Database"}, "notes_on_the_results": {"notes": ["Band gap by QSGW: 1.64 eV, direct, at Γ.", "Between the two edge states HSE06 gives a gap of 1.30 eV, one step of GW from it gives 1.57 and QSGW gives 1.64.", "Spin–orbit coupling narrows r²SCAN's gap by 0.27 eV, which isn't included."], "on_the_method": {"caveats": ["The numerical error is about ±0.08 eV, its largest part from the first step's extrapolations."], "uncertainty_of_the_calculation": {"band gap": "0.08 eV"}}}, "run_times": {"this_calculation": ["Our DFT code, G₀W₀@HSE06 quasiparticle energies with their ground state (7 atoms, 32 k-points, 614 bands, 100 eV screening cutoff): 40 s on 16 vCPUs (AMD EPYC).", "Our DFT code, G₀W₀@HSE06 quasiparticle energies with their ground state (7 atoms, 4×4×4 k-mesh, 614 bands, 100 eV screening cutoff): 1.7 min on 60 vCPUs (AMD EPYC).", "Our DFT code, G₀W₀@r²SCAN quasiparticle energies with their ground state, 3 runs (7 atoms, 4 k-points): from 22 s (614 bands, 100 eV screening cutoff) to 69 s (1,247 bands, 165 eV screening cutoff) on 4 vCPUs (AMD EPYC), summing to 2.1 min.", "Our DFT code, G₀W₀@r²SCAN quasiparticle energies with their ground state (7 atoms, 4 k-points, 2,405 bands, 260 eV screening cutoff): 35 s on 16 vCPUs (AMD EPYC).", "Our DFT code, r²SCAN+rVV10 single point with band energies (7 atoms, 5×5×5 k-mesh, bands at 9 k-points): 22 s on 4 vCPUs (AMD EPYC).", "Our DFT code, r²SCAN single point, 2 runs (7 atoms): 13 s (36 k-points) and 23 s (144 k-points) on 4 vCPUs (AMD EPYC).", "Our DFT code, r²SCAN single point with band energies, 2 runs (7 atoms, 5×5×5 k-mesh): 10 s (bands at 3 k-points) and 47 s (bands at 80 k-points) on 4 vCPUs (AMD EPYC).", "Our DFT code, r²SCAN+SOC single point with band energies (7 atoms, 75 k-points, with a search for the band edges over many further k-points): 21 s on 16 vCPUs (AMD EPYC)."]}}